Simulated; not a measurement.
{"material": "amorphous Al₅₁Si₂₀Y₁₅La₁₄ oxide", "nominal_atomic_percent": {"Al": 19.62, "La": 5.38, "O": 61.54, "Si": 7.69, "Y": 5.77}, "how_its_cells_were_made": "The learned potential PET-MAD-S 1.6 cooled 6 melts of about 100 atoms (starting temperature 3300 to 4100 K) at 72 to 90 K/ps, with its pressure corrected to DFT's, to 45% of their starting temperature, and then to 300 K in a few ps. VASP, in r²SCAN+rVV10 without spin, then relaxed each glass's atoms and volume at 0 K. Springs kept the hot anions from pairing. So fast a quench leaves more disorder than a real glass has, and the composition may really crystallise or unmix.", "cell": "Number 5 of 6. One cell's values scatter about the glass's.", "atoms_in_the_cell": {"Al": 20, "La": 6, "O": 62, "Si": 7, "Y": 6}, "structure": {"method": "A learned potential's quench, last relaxed in r²SCAN+rVV10 by our DFT code.", "cubic_cell_side_angstrom": 10.937, "positions_angstrom": {"Al": [[2.92, 5.06, 4.62], [0.44, 8.98, 1.86], [7.98, 7.22, 9.73], [8.34, 8.26, 1.77], [5.11, 7.73, 1.97], [5.5, 7.24, 7.76], [2.68, 6.33, 7.45], [0.77, 3.43, 3.36], [4.06, 2.76, 4.28], [4.12, 4.76, 1.51], [5.02, 1.98, 0.07], [0.48, 0.95, 9.38], [7.21, 6.41, 5.6], [9.5, 2.48, 7.68], [2.53, 7.82, 4.3], [9.36, 1.54, 3.37], [0.86, 1.09, 1.47], [5.0, 8.37, 4.84], [9.61, 4.46, 5.14], [6.64, 1.75, 2.93]], "La": [[8.44, 1.77, 0.32], [10.42, 6.2, 7.56], [1.94, 3.84, 9.96], [5.9, 9.83, 10.36], [7.56, 5.17, 2.36], [2.29, 8.24, 10.09]], "O": [[8.49, 7.26, 6.45], [6.6, 7.95, 8.94], [2.89, 6.56, 5.67], [9.18, 8.47, 9.1], [6.15, 5.81, 6.93], [4.1, 10.23, 8.59], [3.24, 9.25, 5.28], [5.54, 8.57, 6.57], [6.03, 1.39, 1.35], [3.38, 1.32, 5.01], [9.4, 0.89, 6.81], [7.6, 2.54, 7.51], [10.49, 5.97, 5.15], [4.32, 3.53, 0.29], [9.73, 9.08, 2.42], [1.61, 3.88, 4.82], [3.96, 6.9, 8.49], [0.61, 4.66, 2.1], [7.82, 7.18, 0.5], [6.82, 10.83, 8.02], [10.09, 3.12, 4.04], [8.68, 4.25, 0.53], [10.86, 5.02, 9.87], [8.6, 6.94, 3.02], [1.47, 10.43, 1.85], [5.79, 2.52, 4.19], [4.49, 8.45, 0.48], [3.0, 1.88, 8.61], [8.04, 9.26, 4.82], [3.71, 4.05, 3.09], [1.06, 8.67, 3.76], [7.7, 0.4, 3.35], [1.73, 10.63, 9.39], [5.61, 10.1, 4.44], [5.36, 5.98, 1.73], [1.13, 0.55, 6.15], [10.07, 1.2, 1.79], [6.1, 7.05, 4.43], [2.24, 6.22, 3.37], [9.84, 0.18, 9.58], [1.41, 7.32, 8.21], [1.06, 7.37, 1.34], [6.25, 1.75, 9.71], [8.26, 9.85, 0.22], [0.0, 9.14, 0.02], [4.02, 3.97, 5.62], [4.04, 8.07, 3.3], [6.72, 8.94, 2.37], [2.69, 5.54, 0.79], [1.55, 1.95, 2.83], [9.19, 3.02, 9.39], [0.36, 2.21, 8.18], [7.83, 4.81, 4.97], [8.06, 2.69, 2.61], [10.28, 9.45, 6.29], [5.27, 1.79, 7.12], [9.86, 3.94, 6.78], [8.51, 5.66, 9.15], [0.97, 1.83, 10.83], [10.34, 0.38, 4.35], [3.92, 0.64, 10.74], [2.09, 4.68, 7.76]], "Si": [[7.05, 9.88, 3.74], [1.55, 5.95, 1.91], [9.33, 4.53, 10.02], [9.6, 9.63, 10.23], [6.52, 1.49, 8.11], [3.18, 0.44, 9.3], [10.52, 0.09, 5.96]], "Y": [[4.53, 10.69, 6.42], [8.15, 9.34, 7.07], [9.92, 8.02, 4.46], [1.88, 10.87, 4.09], [2.01, 2.65, 6.67], [6.17, 3.71, 6.19]]}}, "density": {"method": "The volume that VASP's r²SCAN+rVV10 gave after the learned potential's quench.", "known_error": "It was 4% from the measured density (root mean square) in 45 oxide glasses and dense films.", "g_per_cm3": 3.93}, "thermal_conductivity": {"method": "Calculated by the harmonic theory of Allen and Feldman, in r²SCAN+rVV10 without spin, by our plane-wave PAW DFT code. That relaxed the cell's atoms again at its volume, to 0.003 eV/Å, and found its force constants by perturbation theory, at 500 eV and Γ. They were interpolated to 4×4×4 wavevectors, with the long-ranged forces of the Born charges. A mode's diffusivity sums its couplings to the others by the heat flux, and we gave that sum's delta function a Gaussian's standard deviation of 1.3 meV, which is four spacings of the lower half of the modes. The modes have Bose–Einstein statistics, and the structure is frozen at every temperature. Anharmonicity, the long free paths of sound waves, any electrons' heat and a film's interfaces are left out.", "known_error": "It usually reads low, and it failed its check on films. For about 55 bulk oxide glasses at room temperature, it gave a median 0.8 of the measured value, and 0.65 to 1.1 for eight in ten. About a quarter of those were measured as diffusivities, which we multiplied by our own heat capacities. For 19 oxide and nitride films the median was 0.8 too, but that range was 0.5 to 1.6, and it predicted the changes between one laboratory's films no better than assuming none. In–Zn and In–Ga–Zn oxides read 0.45 to 0.75, and no oxide of Hf or Zr could be checked. Other temperatures are nearly unchecked, and the cold values can be much lower still, as Si₃N₄'s was at 100 K.", "at_300_k_w_per_m_k": 0.862, "along_x_y_and_z_at_300_k_w_per_m_k": [0.839, 0.905, 0.843], "by_temperature_w_per_m_k": {"100 K": 0.405, "150 K": 0.58, "200 K": 0.706, "250 K": 0.797, "300 K": 0.862, "400 K": 0.947, "500 K": 0.996, "600 K": 1.03}}, "dielectric_response": {"method": "Perturbation theory in r²SCAN+rVV10 by our DFT code, on a shifted 2×2×2 mesh, with the ions' part from the harmonic modes at Γ. One soft mode can dominate that part in a cell.", "known_error": "These weren't themselves checked against measurements. In 356 oxide cells both constants were a median 2% above those of a method in VASP, whose static constant erred by about 25% against measured oxides. That one was 1.6 to 1.8 times too high for five of nine films with much La or Zr, and only 0.4 to 0.6 of the four highest measured constants, those of Nb₂O₅, SrTa₂O₆, LaLuO₃ and a bismuth borate.", "electronic_dielectric_constant": 3.06, "static_dielectric_constant": 11.7, "mean_born_charges_e": {"Al": 2.72, "La": 3.94, "O": -1.96, "Si": 3.09, "Y": 3.63}}, "run_times": ["r²SCAN+rVV10 relaxation, perturbation theory with a field and Allen–Feldman sums in our DFT code (101 atoms): 395 s on 16 vCPUs (AMD EPYC)."]}